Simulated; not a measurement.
{"formula": "Nb", "space_group": "Im-3m", "property": "surface energy and work function", "of": {"face": "(2 1 1)", "termination": "Nb, with Nb at 1.35 Å beneath it as cut"}, "method": {"name": "r²SCAN on a slab", "program": "dft", "known_error": "In our r²SCAN tests, work functions were 0.2 eV too low on average and up to 0.7 (37 faces of 16 crystals), and five elements' mean surface energies within 21% of measurement; compounds' are untested."}, "notes": ["The surface stress is rough: in our test on one face of a metal, it went from 0.8 to 1.9 N/m with the mesh and the thickness.", "The cut breaks 59.9 Nb–Nb (2.86 to 3.30 Å) bonds per nm², for the two new faces together.", "The slab is bare and stoichiometric. A learned potential (PET-OMat) chose its cut and starting positions, from which r²SCAN relaxed it. A reconstruction may have been missed, and no other thickness was tried."], "values": {"surface_energy_J_per_m2": 2.53, "work_function_eV": 3.81, "tensile_surface_stress_averaged_over_directions_N_per_m": 1.6, "outer_atoms_move_out_from_slab_middle_A": {"Nb": -0.21}}, "measured": ["The measured work function is 4.3 ± 0.15 eV, at room temperature, by photoelectric yield, on a polycrystalline film (Eastman, Physical Review B, 1970).", "The measured work function is 3.97 eV, on the (100) face, on a single crystal (quoted by Tran et al., arXiv:1902.07811, 2019).", "The measured work function is 4.96 eV, on the (110) face, at 5 K, by Kelvin probe force spectroscopy, on a clean surface (Alamdary et al., Advanced Materials, 2026).", "Another published value of the work function is 4.63 eV, on the (110) face, on a single crystal (quoted by Tran et al., arXiv:1902.07811, 2019).", "The measured work function is 4.08 eV, on the (111) face, on a single crystal (quoted by Tran et al., arXiv:1902.07811, 2019).", "The measured work function is 4.18 eV, on the (310) face, on a single crystal (quoted by Tran et al., arXiv:1902.07811, 2019).", "The measured work function is 4.29 eV, on the (311) face, on a single crystal (quoted by Tran et al., arXiv:1902.07811, 2019).", "A measured value depends on the face, and on how clean and flat the surface was.", "Measured on Nb (Im-3m): mean surface energy 2.1 J/m² (high temperature, near melting point).", "Measured on Nb (Im-3m): mean surface energy 2.1 J/m² (high temperature, printed temperature unit doubtful).", "Measured: work function 4.45 eV ((211) face)."], "structure": {"cell": {"a": 3.302}, "sites": [["Nb", "2a", 0, 0, 0]], "relaxed_in": "r²SCAN", "starting_structure": "a measured one from the Crystallography Open Database", "slab": {"atoms": 12, "thickness_A": 16.2, "surface_cell": {"a": 2.86, "b": 4.67, "gamma": 90.0}}}, "ground_state": {"method": "r²SCAN", "program": "dft", "energy_above_hull_meV_per_atom": 0, "magnetic_order": "none"}, "notes_on_the_results": {"notes": ["Another cut of this face gives 2.44 J/m²."]}, "run_times": {"this_property": ["The learned potential PET-OMat, screening and relaxations of candidate slabs, 3 runs (at most 112 atoms): from 21 s (1 face) to 24 s (7 faces) on 16 vCPUs, summing to 67 s.", "r²SCAN relaxation in a fixed cell, 3 runs (cell with vacuum): from 21 s (7 atoms, 169 k-points, 3 steps) to 2.6 min (24 atoms, 52 k-points, 4 steps) on 16 vCPUs (AMD EPYC), summing to 4.3 min.", "r²SCAN relaxation in a fixed cell (9 atoms, 121 k-points, cell with vacuum, 3 steps): 22 s on 4 vCPUs (AMD EPYC).", "r²SCAN single point, 5 runs: from 10 s (1 atom, 10,108 k-points) to 30 s (7 atoms, 361 k-points, cell with vacuum) on 4 vCPUs (AMD EPYC), summing to 95 s.", "r²SCAN single point, 3 runs: from 24 s (12 atoms, 228 k-points, cell with vacuum) to 59 s (24 atoms, 114 k-points, cell with vacuum) on 16 vCPUs (AMD EPYC), summing to 1.9 min.", "Together these used 2.1 vCPU-hours.", "These runs were for 4 cuts of its faces together."]}}